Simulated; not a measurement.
{"formula": "LaInPO", "space_group": "R-3m", "property": "large polarons", "method": {"name": "r²SCAN, by Fröhlich's model and Feynman's solution of it, from the band masses, the Born charges and the vibrations at Γ", "program": "dft", "known_error": "In our tests on six simple semiconductors and halides, the electrons' coupling lay within 20% of the value that follows from measurements in five (listed by Devreese, arXiv:cond-mat/0004497) and was half of it in CuCl (whose measured phonon we took from memory), and holes, edges of d or f bands and compounds of Pb, Bi or Po weren't tested."}, "notes": ["Spin–orbit coupling is left out. Where an edge is made of the levels of In, other than s levels, it can change that carrier's mass severalfold, and the other values change with the mass.", "Masses are in electron masses, at the polar phonons' energy from each band edge, and α is the Fröhlich coupling. The model leaves out short-range forces, which can trap a carrier whatever its α.", "Here k is in the reciprocal vectors of the cell that is given.", "The remaining notes are on the crystal's structure and ground state.", "The gap in r²SCAN is typically 20 to 30% too narrow, by our tests."], "values": {"electron_frohlich_coupling": 1.8, "electron_polaron_binding_meV": 88, "electron_polaron_mass_m_e": 2.6, "hole_frohlich_coupling": 1.82, "hole_polaron_binding_meV": 86, "hole_polaron_mass_m_e": 2.7, "mean_longitudinal_polar_phonon_meV": 47}, "structure": {"cell": {"a": 4.064, "c": 36.991}, "sites": [["La", "6c", 0, 0, 0.2077], ["In", "6c", 0, 0, 0.0377], ["P", "6c", 0, 0, 0.4022], ["O", "6c", 0, 0, 0.1428]], "relaxed_in": "r²SCAN", "starting_structure": "a guess, made by putting other elements into another crystal's structure, and relaxing or resizing it with learned potentials"}, "ground_state": {"method": "r²SCAN", "program": "dft", "energy_above_hull_meV_per_atom": 0, "magnetic_order": "none"}, "notes_on_the_results": {"notes": ["ε∞ is 8.24 and ε₀ is 18.7, and 1/ε∞ − 1/ε₀, as a mean over directions, is 0.0677. The longitudinal polar modes that screen most lie between 38 and 62 meV.", "Electrons, at a point near k = (0.33, 0.31, 0.67): the conductivity mass is 1.6, and α uses ⟨√m⟩² = 2.3. Summed over the polar modes, α is 1.80, and with a mean phonon of 48 meV the length √(ħ/2mω) is 5.9 Å. That is only a few atomic spacings, so the model's values are rough. The polaron is bound by 87.9 meV, and its mass is 2.6. With the band's anisotropy, the coupling adds to the polaron's mass, to first order, as α = 2.41 would in a round band. By direction and band, the masses run from about 0.75 to 21 or more, so one mass stands for them only roughly. Another valley at the zone-boundary point k = (0, 0, 1.5), 0.10 eV further from the gap, is left out.", "Holes, at the zone-boundary point k = (0, 0, 1.5): the conductivity mass is 1.6, and α uses ⟨√m⟩² = 2.5. Summed over the polar modes, α is 1.82, and with a mean phonon of 46 meV the length √(ħ/2mω) is 5.7 Å. That is only a few atomic spacings, so the model's values are rough. The polaron is bound by 86.5 meV, and its mass is 2.7. With the band's anisotropy, the coupling adds to the polaron's mass, to first order, as α = 2.77 would in a round band. By direction and band, the masses run from about 0.48 to 5.9 or more, so one mass stands for them only roughly.", "Each band within 0.12 eV of an edge is calculated out to 0.4 Å⁻¹ from it, and interpolated smoothly between the calculated directions. The conductivity mass is from the carriers' mean squared speed in those bands, by Boltzmann's weights. Their kT is set to two fifths of the phonons' energy, so that a parabolic band's current would be carried at that energy.", "For the coupling and the range of masses, a band is taken as a parabola in each direction, which understates α and the polaron's mass where it flattens further out. Where it doesn't reach the phonons' energy, the parabola is fitted where it comes nearest to that, and is rough. In the coupling, a split-off band counts by its Boltzmann factor at 300 K, or is left out if it's over 0.04 eV away and flat in some direction. A polaron's mass is the conductivity mass times the factor that Feynman's whole solution gives for the ellipsoid that best fits its band."]}, "run_times": {"this_property": ["r²SCAN DFPT Γ-point phonons, permittivity and Born charges with their ground state (8 atoms, 100 k-points, further k-points of its own for the field's response): 24 s on 16 vCPUs (AMD EPYC).", "r²SCAN single point with band energies (8 atoms, 64 k-points, bands at 393 k-points): 10 s on 16 vCPUs (AMD EPYC).", "r²SCAN single point with band energies, 5 runs (8 atoms, 64 k-points): from 5 s (bands at 1 k-point) to 8 s (bands at 56 k-points) on 4 vCPUs (AMD EPYC), summing to 30 s.", "r²SCAN single point with band energies (8 atoms, 64 k-points, bands at 393 k-points): 67 s on 4 vCPUs (Intel Xeon).", "Together these used 16 vCPU-minutes."]}}